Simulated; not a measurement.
{"formula": "NaCu4Sb2", "space_group": "R-3m", "property": "plasma frequency and Fermi velocity", "method": {"name": "r²SCAN", "program": "The DFT code and BoltzTraP2 26.3.1", "known_error": "In our tests on 28 metals, its plasma frequencies missed the measured ones by 13% in the median and were mostly too high, most of all in the magnets Fe and FeSn, at 1.7 and 2.6 times the measured."}, "notes": ["BoltzTraP2 interpolated the bands from 9614 irreducible k-points. The sums over the Fermi surface are at 300 K, without spin–orbit coupling. The plasma frequency is Drude's, unscreened. All electrons are taken to have one mean free path λ, which isn't calculated. Correlations that make electrons heavier are left out."], "structure": {"cell": {"a": 4.239, "c": 25.432}, "sites": [["Na", "3a", 0, 0, 0], ["Cu", "6c", 0, 0, 0.1431], ["Cu", "6c", 0, 0, 0.4505], ["Sb", "6c", 0, 0, 0.2481]], "relaxed_in": "r²SCAN", "starting_structure": "a calculated one from the Materials Project"}, "values": {"plasma_frequency_eV": 4.42, "rms_fermi_velocity_1e5_m_per_s": 7.66, "resistivity_times_mean_free_path_1e-16_ohm_m2": 20.9, "lowest_plasma_frequency_eV": 0.57, "highest_plasma_frequency_eV": 5.4, "resistivity_times_mean_free_path_along_best_axis_1e-16_ohm_m2": 14.1, "resistivity_times_mean_free_path_along_worst_axis_1e-16_ohm_m2": 765}, "ground_state": {"method": "r²SCAN", "program": "dft", "energy_above_hull_meV_per_atom": 10, "magnetic_order": "none"}, "notes_on_the_results": {"notes": ["The plasma frequency is 5.40 eV in the ab plane and 0.57 along c, with a root mean square of 4.42. On their own k-mesh, these sums have 0.24 states per eV and atom at the Fermi level.", "The resistivity times λ is 14.1 × 10⁻¹⁶ Ω m² in the ab plane and 765 along c, with a harmonic mean of 20.9."]}, "run_times": {"this_property": ["r²SCAN single point with band energies, 2 runs (7 atoms, 392 k-points): 15 s (bands at 80 k-points) and 20 s (bands at 169 k-points) on 4 vCPUs (AMD EPYC).", "r²SCAN single point with band energies, 17 runs (7 atoms, 392 k-points): from 10 s (bands at 320 k-points) to 24 s (bands at 1,374 k-points) on 16 vCPUs (AMD EPYC), summing to 4.9 min.", "BoltzTraP2, band interpolation and Boltzmann transport, 4 runs (7 atoms, 6 bands): from 6 s (80 irreducible k-points) to 12 s (1,250 irreducible k-points) on 4 vCPUs (Intel Xeon), summing to 33 s.", "BoltzTraP2, band interpolation and Boltzmann transport, 2 runs (7 atoms, 6 bands): 36 s (3,266 irreducible k-points) and 5.2 min (9,614 irreducible k-points) on 32 vCPUs (AMD EPYC).", "Together these used 4.5 vCPU-hours."]}}